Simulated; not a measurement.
{"formula": "K4PaNp3S8", "space_group": "R-3m", "property": "orbital make-up of the electronic states", "method": {"name": "r²SCAN+rVV10, with Löwdin's projections of the states", "program": "our DFT code", "known_error": "In our tests on 61 crystals, our DFT code and VASP agreed within 0.05 eV on a centre and 1 point on a share nine times in ten, but another choice of orbitals often changes a share by 10 to 60% of itself, and typically moves a centre by 0.1 eV, or by 0.3 for an early metal's d and 0.7 for a metal's p."}, "notes": ["Our DFT code projects the states on free atoms' orbitals, made orthogonal by Löwdin's method, and our own script averages over energy, so counts and shares are approximate.", "A shell's centre is the mean energy of the middle 80% of its filled states, over all its element's atoms, and its marks are the means around their 10% and 90% points. Its count includes its share of the bonds, so a formally empty shell has one too.", "Energies are from the Fermi level, and states are counted down to −12 eV, or −17 for K 3p, Pa 6d, Np 6d and S 3p. A shell may have gaps between its marks, so its centre is a mean and needn't be a level. Weight in a distant band can pull a mark far out, and the centre too.", "In reality the 5f states of Pa and Np are much changed by spin–orbit coupling and by correlation, which are left out, so their figures are only a rough guide.", "Densities of states are of both spins, and are converged to about 5%, except beside narrow peaks and in dips. Those at the Fermi level are averaged over about 0.1 eV, so beside a steep edge they take in its tail.", "The empty d shell of K isn't projected on, though those of Ca, Sr and Ba are. So the other atoms' figures take in part of that weight, and can read up to about a fifth higher than they would beside one of those three.", "The rest of the states lies in shells that aren't named, such as most elements' outer s, or in no orbital, as between the atoms. Most metals' empty p shells aren't projected on, so their neighbours' counts and shares take in part of that weight.", "The d shells of Pa and Np are wide enough to take in part of the neighbours' states, so their weight in the filled states and at the Fermi level can be too high.", "The remaining notes are on the crystal's structure and ground state.", "Few compounds of Pa have been made, so a missing competing phase is likelier than usual.", "A partly filled 5f shell has several states in r²SCAN, and a calculation can end in one that is up to 0.1 eV per atom above the lowest, with another gap and another ranking of the magnetic orders.", "The ground state's moments on protactinium and neptunium are the spins alone, without the orbital moments that spin–orbit coupling brings. The real moments on protactinium and neptunium, and their order, may be quite different, or they may vanish.", "r²SCAN+rVV10 can give a metal moments that are too large, or that the real one lacks, and can choose the wrong order."], "caution": "The crystal's structure or ground state is in some doubt; see the notes after the results.", "values": {"filled_shells": {"K 3p": {"electrons_per_atom": 6.0, "centre_eV": -15.22, "lower_mark_eV": -15.4, "upper_mark_eV": -14.9}, "Pa 6d": {"electrons_per_atom": 2.4, "centre_eV": null, "lower_mark_eV": null, "upper_mark_eV": -2.3}, "Pa 5f": {"electrons_per_atom": 1.8, "centre_eV": -1.4, "lower_mark_eV": -4.0, "upper_mark_eV": -0.1}, "Np 6d": {"electrons_per_atom": 2.0, "centre_eV": null, "lower_mark_eV": null, "upper_mark_eV": -1.7}, "Np 5f": {"electrons_per_atom": 4.2, "centre_eV": -1.27, "lower_mark_eV": -2.7, "upper_mark_eV": -1.0}, "S 3p": {"electrons_per_atom": 4.7, "centre_eV": -4.04, "lower_mark_eV": -5.1, "upper_mark_eV": -3.3}}, "states_at_the_fermi_level_per_eV_per_atom": 0.28, "mean_states_per_eV_per_atom_in_ranges_from_the_fermi_level": {"−1.5 to 0 eV": 0.58, "−0.3 to 0 eV": 0.37, "0 to 0.3 eV": 0.3, "0 to 1.5 eV": 1.12}, "shares_at_the_fermi_level_percent": {"Pa 5f": 38, "Np 6d": 28, "Np 5f": 10, "Pa 6d": 9, "S 3p": 6, "the rest": 8}, "states_at_the_fermi_level_per_eV_per_atom_of_its_element": {"Pa 6d": 0.41, "Pa 5f": 1.71, "Np 6d": 0.42, "Np 5f": 0.14, "S 3p": 0.036}}, "structure": {"cell": {"a": 8.185, "c": 21.942}, "sites": [["K", "3a", 0, 0, 0], ["K", "9e", 0.5, 0, 0], ["Pa", "3b", 0, 0, 0.5], ["Np", "9d", 0.5, 0, 0.5], ["S", "6c", 0, 0, 0.2369], ["S", "18h", 0.1634, 0.8366, 0.5698]], "relaxed_in": "r²SCAN+rVV10", "starting_structure": "a calculated one from the Alexandria database"}, "ground_state": {"method": "r²SCAN+rVV10", "program": "our DFT code", "energy_above_hull_meV_per_atom": 17, "magnetic_order": "ferromagnetic", "kind_of_order_is_decided_in_this_method": false}, "notes_on_the_results": {"notes": ["Part of Pa 6d lies far down, among the s bands, which pull its lower mark down to −13.7 eV, and can pull its centre too, which comes out at −5.66 eV, so neither is given as a value.", "Part of Np 6d lies far down, among the s bands, which pull its lower mark down to −13.6 eV, and can pull its centre too, which comes out at −5.30 eV, so neither is given as a value.", "Within 1.5 eV of the Fermi level the density of states, per eV and atom and averaged over about 0.1 eV, is highest (1.98) at +0.85 eV. Unaveraged, it is under 0.002, as in a gap or a very light band, from about −0.77 to −0.37 eV.", "The remaining notes are on the crystal's structure and ground state.", "The magnetic order is undecided, since the lowest states are too close to rank with confidence.", "The ground state's Fermi level lies about 0.3 eV above a gap of about 0.5 eV, with 2 electrons between them for every 16 atoms. r²SCAN puts the filled 5f levels of protactinium and neptunium too high and the empty ones too low, which can close a gap, and then makes its magnetic order unreliable.", "Spin–orbit coupling takes the ground state's density of states at the Fermi level from 0.28 to 0.45 per eV per atom."]}, "run_times": {"this_property": ["Our DFT code, r²SCAN+rVV10 single point with density of states (16 atoms, 6×6×6 k-mesh, 10×10×10 k-mesh for the density of states, spin-polarised): 69 s on 16 vCPUs (AMD EPYC)."]}}